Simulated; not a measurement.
{"formula": "Y7SiS5", "space_group": "Cmcm", "property": "Bader charges", "method": {"name": "r²SCAN, with Bader's analysis of the density", "program": "our DFT code", "known_error": "In our tests on over 100 crystals, our DFT code's and VASP's mean charges of an element differed by 0.01 e in the median, and by about 0.3 e at most, in perchlorates, where our DFT code's match a calculation with all the electrons."}, "notes": ["Sites are numbered by element in the order of the structure's list, and are given only where an element's atoms differ by 0.05 e or more.", "A Bader charge is not an oxidation state: in a salt it's usually smaller, and in an alloy it also counts how the atoms share the space.", "Our own script averages the atoms' charges, and gives any maximum of the density on a bond between two like atoms of a non-metal or metalloid to those atoms.", "Electrons between the atoms, as in an electride, count as an atom's unless the density has a maximum there."], "values": {"mean_charges_e": {"Y": 1.58, "Si": -2.45, "S": -1.71}, "charges_of_unlike_sites_e": {"Y1": 1.46, "Y2": 1.66, "Y3": 1.36, "Y4": 1.77, "S1": -1.62, "S2": -1.74, "S3": -1.74}, "mean_basin_volumes_Å3": {"Y": 17.0, "Si": 37.0, "S": 27.0}}, "structure": {"cell": {"a": 3.939, "b": 12.801, "c": 23.115}, "sites": [["Y", "4c", 0, 0.4661, 0.25], ["Y", "8f", 0, 0.0944, 0.615], ["Y", "8f", 0, 0.1865, 0.1784], ["Y", "8f", 0, 0.3616, 0.5371], ["Si", "4c", 0, 0.8045, 0.25], ["S", "4a", 0, 0, 0], ["S", "8f", 0, 0.2747, 0.0712], ["S", "8f", 0, 0.4527, 0.642]], "relaxed_in": "r²SCAN", "starting_structure": "a calculated one from the Alexandria database"}, "ground_state": {"method": "r²SCAN", "program": "our DFT code", "energy_above_hull_meV_per_atom": 22, "magnetic_order": "none"}, "run_times": {"this_property": ["Our DFT code, r²SCAN single point with Bader charges (26 atoms, 216 k-points): 33 s on 16 vCPUs (AMD EPYC)."]}}